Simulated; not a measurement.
{"formula": "CdZnSe2", "space_group": "R3m", "property": "point defect", "of": {"defect": "Zn on Cd's site"}, "method": {"name": "r²SCAN+rVV10 supercell at one k-point, searched from several starting structures in PBEsol, corrected for its size, and set against HSE06's band edges", "program": "VASP 6.6.1, with our DFT code for the band edges and the permittivity, and pydefect 0.10.1 for the correction"}, "notes": ["Charges from +2 to −2 were calculated, in a supercell of 48 atoms whose images lie 11.0 Å apart. There, at one mean-value k-point, away from Γ, VASP relaxed 16 defect structures with PBEsol, and then, with r²SCAN+rVV10, the best at each charge that the defect held. A relaxation stops, often at its first step in the second functional, once it is predicted to gain under 4 meV more in the first or 8 meV in the second, and that gain is counted. One that runs out of steps may have up to 50 meV left. The size correction (after Kumagai and Oba) uses a static permittivity of 9.6 to 10.0 by axis.", "An electron that might trap itself beside it wasn't sought. Only the nearest neighbours are listed, so longer bonds may be left out.", "The remaining notes are on the crystal's structure and ground state.", "The gap in r²SCAN+rVV10 is typically 20 to 30% too narrow, by our tests."], "caution": "Some of these results are doubtful; see the notes after them.", "values": {"host_band_gap_eV": 1.73, "stable_charges": [0], "transition_levels": [], "formation_energy_with_fermi_level_at_valence_band_top_eV": {"0": -0.11}, "formation_energy_with_fermi_level_in_mid_gap_eV": -0.11, "growth_for_these_energies": {"favours_the_defect": "most", "chemical_potentials_from_elements_at_0_K_eV": {"Zn": -0.2, "Cd": 0.0}, "in_equilibrium_with": ["the phases into which the crystal would decompose, in its place", "solid CdSe from the Materials Project", "solid ZnSe from the Materials Project"]}}, "structure": {"cell": {"a": 4.135, "c": 20.51}, "sites": [["Cd", "3a", 0, 0, 0], ["Zn", "3a", 0, 0, 0.4974], ["Se", "3a", 0, 0, 0.1282], ["Se", "3a", 0, 0, 0.6161]], "relaxed_in": "r²SCAN+rVV10", "starting_structure": "a calculated one from the Materials Project"}, "ground_state": {"method": "r²SCAN+rVV10", "program": "our DFT code", "energy_above_hull_meV_per_atom": 27, "magnetic_order": "none"}, "notes_on_the_results": {"notes": ["Its formation energy is below zero at every Fermi level, so either the crystal takes up this defect in bulk, or a competing phase that would limit it isn't listed.", "Aligned by the mean electrostatic potential, HSE06's valence-band top lies 0.29 eV below r²SCAN+rVV10's, and its conduction-band bottom 0.27 eV above r²SCAN+rVV10's, whose gap is 1.17 eV with the supercell's settings. Unless it is said below, a deep level stays put while those edges move, so its depth changes by that edge's shift.", "The defect is neutral at every Fermi level, with no level in the gap.", "At a charge of 0, it has 4 Se at 2.44 to 2.49 Å, where Cd had 4 Se at 2.60 to 2.63 Å.", "These energies put the crystal 27 meV per atom above its competing phases of other formulas, which is within the functional's error, so it is taken as level with them, which narrows the chemical potentials' range or fixes them.", "With the Fermi level at the valence-band top, the formation energy is 1.38 eV at a charge of +2. By these runs that charge is never stable, and in a larger cell the defect may not keep it.", "The remaining notes are on the crystal's structure and ground state.", "Another structure of this formula, one built by analogy in space group I-42d, lies 23 meV per atom below the crystal."], "on_the_method": {"known_error": "This sort of defect wasn't checked systematically, but donors' levels deeper than 0.1 eV were 0.4 eV from measured ones on average, and anion vacancies' 0.6 eV; formation energies were 0.5 eV off for Schottky and Frenkel pairs, nearly all in halides, and a like calculation of neutral oxygen vacancies was 0.8 eV off."}}, "run_times": {"this_property": ["Our DFT code, r²SCAN single point, 2 runs (4 atoms): 5 s (108 k-points) and 7 s (392 k-points) on 4 vCPUs (AMD EPYC).", "Our DFT code, r²SCAN single point with band energies, 2 runs (4 atoms, 108 k-points): 4 s (bands at 3 k-points) and 7 s (bands at 68 k-points) on 4 vCPUs (AMD EPYC).", "Our DFT code, HSE06 single point (4 atoms, 196 k-points): 29 s on 16 vCPUs (Intel Xeon).", "Our DFT code, r²SCAN single point with band energies (4 atoms, 196 k-points, bands at 4 k-points): 8 s on 4 vCPUs (Intel Xeon).", "Our DFT code, r²SCAN DFPT Γ-point phonons, permittivity and Born charges with their ground state (4 atoms, 256 k-points, 864-point k-mesh for the density and further k-points of its own for the field's response): 17 s on 16 vCPUs (AMD EPYC).", "pydefect, finite-size charge corrections, 14 runs: 2 to 3 s each on 4 vCPUs (AMD EPYC), summing to 32 s.", "Its runs, timed or not, include those on the perfect crystal, and any on an element, but not those behind its hull of competing phases."]}}